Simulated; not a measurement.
{"series": "The ions of Zr(NH2)₄₋ₙ(NMe2)ₙ, in the gas", "what_changes": "the number of NH2 ligands that NMe2 replaces, n", "about": "These values are gathered from the members' own records, and the series may have further members that aren't given here. A pair of members is compared in the methods that have both. The methods disagree on it if two put it in opposite orders, each by more than any stated margin, and it's otherwise too close to tell if one is within that margin. Signs are counted likewise. A percentage is null where the mean size is within the margin. Agreement between methods doesn't show that they're right.", "quantities": [{"quantity": "the vertical ionisation energy, in eV", "methods_and_checks": ["Single points in PySCF, in a triple-zeta basis with diffuse functions (quadruple zeta for CCSD(T)), on ωB97X-D3(BJ) structures, with a shared spin–orbit shift and, unless the value is vertical, zero-point energy. A member may never have been made. The check that follows covers only the members that are marked as within it. On 24 measured vertical ionisation energies of transition metals' compounds (d⁰ and d¹⁰ halides and oxides, metallocenes and two carbonyls), ωB97M-V is off by a mean of 0.22 eV (2.3%), which passes the limit of 5% that was set beforehand, as do its trends."], "members": [{"member": "Zr(NH2)4", "ωB97M-V": 8.99, "PBE0-D3(BJ)": 8.48, "r²SCAN-D4": 8.14, "B2GP-PLYP-D3(BJ)": 8.85, "CCSD(T)": 8.99}, {"member": "Zr(NH2)3(NMe2)", "ωB97M-V": 8.02, "PBE0-D3(BJ)": 7.79, "r²SCAN-D4": 7.58, "B2GP-PLYP-D3(BJ)": 8.03, "CCSD(T)": 8.14}, {"member": "Zr(NH2)2(NMe2)2", "ωB97M-V": 7.81, "PBE0-D3(BJ)": 7.45, "r²SCAN-D4": 7.17, "B2GP-PLYP-D3(BJ)": 7.79}, {"member": "Zr(NMe2)4", "ωB97M-V": 7.52, "PBE0-D3(BJ)": 7.03, "r²SCAN-D4": 6.68, "B2GP-PLYP-D3(BJ)": 7.3}], "agreement": {"margin": 0.05, "all methods": {"on_each_member's_sign": {"agree": 4, "disagree": 0}, "on_each_pair's_order": {"agree": 6, "disagree": 0}}, "PBE0-D3(BJ) against ωB97M-V": {"on_each_member's_sign": {"agree": 4, "disagree": 0}, "on_each_pair's_order": {"agree": 6, "disagree": 0}, "mean_difference": -0.397, "mean_absolute_difference_as_percent_of_the_mean_size": 4.9, "mean_absolute_difference_in_changes_between_members_as_percent_of_their_mean_size": 21.0}, "r²SCAN-D4 against ωB97M-V": {"on_each_member's_sign": {"agree": 4, "disagree": 0}, "on_each_pair's_order": {"agree": 6, "disagree": 0}, "mean_difference": -0.692, "mean_absolute_difference_as_percent_of_the_mean_size": 8.6, "mean_absolute_difference_in_changes_between_members_as_percent_of_their_mean_size": 31.0}, "B2GP-PLYP-D3(BJ) against ωB97M-V": {"on_each_member's_sign": {"agree": 4, "disagree": 0}, "on_each_pair's_order": {"agree": 6, "disagree": 0}, "mean_difference": -0.0925, "mean_absolute_difference_as_percent_of_the_mean_size": 1.2, "mean_absolute_difference_in_changes_between_members_as_percent_of_their_mean_size": 17.5}, "CCSD(T) against ωB97M-V": {"on_each_member's_sign": {"agree": 2, "disagree": 0}, "on_each_pair's_order": {"agree": 1, "disagree": 0}, "mean_difference": 0.06, "mean_absolute_difference_as_percent_of_the_mean_size": 0.7, "mean_absolute_difference_in_changes_between_members_as_percent_of_their_mean_size": 12.4}}}, {"quantity": "the adiabatic ionisation energy, in eV", "methods_and_checks": ["Single points in PySCF, in a triple-zeta basis with diffuse functions (quadruple zeta for CCSD(T)), on ωB97X-D3(BJ) structures, with a shared spin–orbit shift and, unless the value is vertical, zero-point energy. A member may never have been made. Each ion has the lowest form that any start reached. Other isomers weren't searched for, and may lie lower. The check that follows covers only the members that are marked as within it. On 23 measured adiabatic ionisation energies of transition metals' compounds (small oxides, carbonyls, Cp compounds and three monofluorides), ωB97M-V is off by a mean of 0.22 eV (2.9%), which passes the limit of 5% that was set beforehand, as do its trends."], "members": [{"member": "Zr(NH2)4", "ωB97M-V": 8.14, "PBE0-D3(BJ)": 7.91, "r²SCAN-D4": 7.78, "B2GP-PLYP-D3(BJ)": 8.09, "CCSD(T)": 8.17}, {"member": "Zr(NH2)3(NMe2)", "ωB97M-V": 7.1, "PBE0-D3(BJ)": 6.92, "r²SCAN-D4": 6.83, "B2GP-PLYP-D3(BJ)": 7.11, "CCSD(T)": 7.22}, {"member": "Zr(NH2)2(NMe2)2", "ωB97M-V": 6.97, "PBE0-D3(BJ)": 6.74, "r²SCAN-D4": 6.63, "B2GP-PLYP-D3(BJ)": 6.93}, {"member": "Zr(NMe2)4", "ωB97M-V": 6.79, "PBE0-D3(BJ)": 6.61, "r²SCAN-D4": 6.46, "B2GP-PLYP-D3(BJ)": 6.74}], "agreement": {"margin": 0.05, "all methods": {"on_each_member's_sign": {"agree": 4, "disagree": 0}, "on_each_pair's_order": {"agree": 6, "disagree": 0}}, "PBE0-D3(BJ) against ωB97M-V": {"on_each_member's_sign": {"agree": 4, "disagree": 0}, "on_each_pair's_order": {"agree": 6, "disagree": 0}, "mean_difference": -0.205, "mean_absolute_difference_as_percent_of_the_mean_size": 2.8, "mean_absolute_difference_in_changes_between_members_as_percent_of_their_mean_size": 4.8}, "r²SCAN-D4 against ωB97M-V": {"on_each_member's_sign": {"agree": 4, "disagree": 0}, "on_each_pair's_order": {"agree": 6, "disagree": 0}, "mean_difference": -0.325, "mean_absolute_difference_as_percent_of_the_mean_size": 4.5, "mean_absolute_difference_in_changes_between_members_as_percent_of_their_mean_size": 6.7}, "B2GP-PLYP-D3(BJ) against ωB97M-V": {"on_each_member's_sign": {"agree": 4, "disagree": 0}, "on_each_pair's_order": {"agree": 6, "disagree": 0}, "mean_difference": -0.0325, "mean_absolute_difference_as_percent_of_the_mean_size": 0.5, "mean_absolute_difference_in_changes_between_members_as_percent_of_their_mean_size": 4.5}, "CCSD(T) against ωB97M-V": {"on_each_member's_sign": {"agree": 2, "disagree": 0}, "on_each_pair's_order": {"agree": 1, "disagree": 0}, "mean_difference": 0.075, "mean_absolute_difference_as_percent_of_the_mean_size": 1.0, "mean_absolute_difference_in_changes_between_members_as_percent_of_their_mean_size": 8.7}}}, {"quantity": "the adiabatic electron affinity, in eV", "methods_and_checks": ["Single points in PySCF, in a triple-zeta basis with diffuse functions (quadruple zeta for CCSD(T)), on ωB97X-D3(BJ) structures, with a shared spin–orbit shift and, unless the value is vertical, zero-point energy. A member may never have been made. Each ion has the lowest form that any start reached. Other isomers weren't searched for, and may lie lower. The check that follows covers only the members that are marked as within it. On 36 measured adiabatic electron affinities of transition metals' compounds (mostly oxides and carbonyls, with only two halides), ωB97M-V is off by a mean of 0.20 eV (9.8%), which passes the limit of 12% that was set beforehand, as do its trends."], "members": [{"member": "Zr(NH2)4", "note": "No form of Zr(NH2)4⁻ was found that holds its electron and lies less than 1 eV above Zr(NH2)4, in ωB97X-D3(BJ) and without zero-point energy."}, {"member": "Zr(NH2)3(NMe2)", "note": "In ωB97M-V the anion lies above the neutral and a free electron, so it's at best metastable. Zr(NH2)3(NMe2)⁻ holds its electron so weakly that more diffuse functions might bind it markedly more.", "ωB97M-V": -0.59, "PBE0-D3(BJ)": -0.51, "r²SCAN-D4": -0.45, "B2GP-PLYP-D3(BJ)": -0.55, "CCSD(T)": -0.48}, {"member": "Zr(NH2)2(NMe2)2", "note": "In ωB97M-V the anion lies above the neutral and a free electron, so it's at best metastable. Zr(NH2)2(NMe2)2⁻ holds its electron so weakly that more diffuse functions might bind it markedly more.", "ωB97M-V": -0.51, "PBE0-D3(BJ)": -0.45, "r²SCAN-D4": -0.39, "B2GP-PLYP-D3(BJ)": -0.58}, {"member": "Zr(NMe2)4", "note": "In ωB97M-V the anion lies above the neutral and a free electron, so it's at best metastable.", "ωB97M-V": -0.39, "PBE0-D3(BJ)": -0.37, "r²SCAN-D4": -0.34, "B2GP-PLYP-D3(BJ)": -0.56}], "agreement": {"margin": 0.05, "all methods": {"on_each_member's_sign": {"agree": 3, "disagree": 0}, "on_each_pair's_order": {"agree": 0, "disagree": 0, "too_close_to_tell": 3}}, "PBE0-D3(BJ) against ωB97M-V": {"on_each_member's_sign": {"agree": 3, "disagree": 0}, "on_each_pair's_order": {"agree": 3, "disagree": 0}, "mean_difference": 0.0533, "mean_absolute_difference_as_percent_of_the_mean_size": 10.7, "mean_absolute_difference_in_changes_between_members_as_percent_of_their_mean_size": 30.0}, "r²SCAN-D4 against ωB97M-V": {"on_each_member's_sign": {"agree": 3, "disagree": 0}, "on_each_pair's_order": {"agree": 2, "disagree": 0, "too_close_to_tell": 1}, "mean_difference": 0.103, "mean_absolute_difference_as_percent_of_the_mean_size": 20.8, "mean_absolute_difference_in_changes_between_members_as_percent_of_their_mean_size": 45.0}, "B2GP-PLYP-D3(BJ) against ωB97M-V": {"on_each_member's_sign": {"agree": 3, "disagree": 0}, "on_each_pair's_order": {"agree": 0, "disagree": 0, "too_close_to_tell": 3}, "mean_difference": -0.0667, "mean_absolute_difference_as_percent_of_the_mean_size": 18.8, "mean_absolute_difference_in_changes_between_members_as_percent_of_their_mean_size": 105.0}}}, {"quantity": "the peak of the total cross section for ionisation by electrons, in Å²", "methods_and_checks": ["The binary-encounter-Bethe (BEB) model, on PySCF's Hartree–Fock orbitals with its threshold moved to DFT's ionisation energy, or on G₀W₀'s levels from ωB97X-D3(BJ). Both have core potentials beyond Ne. On 1 measured peak cross section of a transition metal's compound, BEB on Hartree–Fock's levels is off by 0.30 Å² (2.0%), but that is too few to judge."], "members": [{"member": "Zr(NH2)4", "BEB on Hartree–Fock's levels": 15.2, "BEB on G₀W₀'s levels": 17.2}, {"member": "Zr(NH2)3(NMe2)", "BEB on Hartree–Fock's levels": 20.0, "BEB on G₀W₀'s levels": 23.1}, {"member": "Zr(NH2)2(NMe2)2", "BEB on Hartree–Fock's levels": 25.1, "BEB on G₀W₀'s levels": 29.1}, {"member": "Zr(NMe2)4", "BEB on Hartree–Fock's levels": 35.9, "BEB on G₀W₀'s levels": 41.2}], "agreement": {"BEB on G₀W₀'s levels against BEB on Hartree–Fock's levels": {"on_each_member's_sign": {"agree": 4, "disagree": 0}, "on_each_pair's_order": {"agree": 6, "disagree": 0}, "mean_difference": 3.6, "mean_absolute_difference_as_percent_of_the_mean_size": 15.0, "mean_absolute_difference_in_changes_between_members_as_percent_of_their_mean_size": 16.1}}}, {"quantity": "the mean static electronic polarisability, in Å³", "methods_and_checks": ["ωB97M-V without its VV10 term, in PySCF, with all electrons in x2c-TZVPPall and diffuse functions. The polarisability is the electronic part alone, from the dipole in small static fields. The check that follows covers only the members that are marked as within it. On 16 measured polarisabilities (of hydrides, halides, three metallocenes and OsO4), ωB97M-V is off by a mean of 0.31 Å³ (3.6%), which passes the limit of 6% that was set beforehand, as do its trends."], "members": [{"member": "Zr(NH2)4", "ωB97M-V": 12.3}, {"member": "Zr(NH2)3(NMe2)", "ωB97M-V": 16.2}, {"member": "Zr(NH2)2(NMe2)2", "ωB97M-V": 20.1}, {"member": "Zr(NMe2)4", "ωB97M-V": 27.8}]}]}